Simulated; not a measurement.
{"formula": "CsMnZr6I14", "space_group": "Cmce", "property": "spin–orbit splittings at the band edges", "method": {"name": "r²SCAN with spin–orbit coupling", "program": "dft", "known_error": "In our tests on 11 semiconductors with no atom heavier than tellurium, r²SCAN's split-off energies were typically 5% under the measured ones (in Carrier and Wei, arXiv:cond-mat/0403409), while its gaps are usually too narrow, and its spin splittings have had only one test against measurement (Sakano et al., arXiv:1205.3005)."}, "notes": ["The bands, and so the gap, were made self-consistent with spin–orbit coupling, with no atom moved.", "The crystal has an inversion, which with time reversal keeps every level twofold, so no band's spins are split.", "Coordinates of k are in the reciprocal axes of the conventional cell.", "The remaining notes are on the crystal's structure and ground state.", "The gap of a halide in r²SCAN+rVV10 is typically 25 to 35% too narrow, by our tests."], "structure": {"cell": {"a": 16.135, "b": 14.437, "c": 13.162}, "sites": [["Cs", "4a", 0, 0, 0], ["Mn", "4b", 0.5, 0, 0], ["Zr", "8f", 0, 0.14, 0.3967], ["Zr", "16g", 0.1103, 0.0677, 0.6111], ["I", "8d", 0.2471, 0, 0], ["I", "8e", 0.25, 0.3459, 0.25], ["I", "8f", 0, 0.1606, 0.7603], ["I", "16g", 0.1253, 0.0886, 0.2484], ["I", "16g", 0.1257, 0.2456, 0.5052]], "relaxed_in": "r²SCAN+rVV10", "starting_structure": "a measured one from the Crystallography Open Database"}, "values": {"r²SCAN_gap_without_the_coupling_eV": 1.12, "r²SCAN_gap_with_the_coupling_eV": 1.1, "valence_top_at": "Γ", "conduction_bottom_at": "zone-boundary point k = (1, 0, 0)", "valence_spin_splitting_meV": 0, "valence_spin_splitting_coefficient_α_eV_Å": 0, "conduction_spin_splitting_meV": 0, "conduction_spin_splitting_coefficient_α_eV_Å": 0}, "ground_state": {"method": "r²SCAN+rVV10", "program": "dft", "energy_above_hull_meV_per_atom": 0, "magnetic_order": "none"}, "notes_on_the_results": {"notes": ["Without the coupling, neither edge is a threefold level that lies clear of the other bands, so no split-off energy is given."]}, "run_times": {"this_property": ["r²SCAN single point (44 atoms, 8 k-points): 76 s on 4 vCPUs (Intel Xeon).", "r²SCAN single point (44 atoms, 32 k-points): 19 s on 16 vCPUs (AMD EPYC).", "r²SCAN single point with band energies, 2 runs (44 atoms, 8 k-points): 26 s (bands at 17 k-points) and 29 s (bands at 26 k-points) on 16 vCPUs (AMD EPYC).", "r²SCAN+SOC single point with band energies (44 atoms, 8 k-points, with a search for the band edges over many further k-points): 4.3 min on 16 vCPUs (Intel Xeon).", "Together these used 93 vCPU-minutes."]}}